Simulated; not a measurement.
{"formula": "Na4Ag3Cl8", "space_group": "C2/m", "property": "relaxed structure and formation energy", "method": {"name": "r²SCAN", "program": "dft", "known_error": "On oxides and halides in our tests, it missed measured formation enthalpies by 0.07 eV per atom and volumes by 1% on average. Its competing phases and elements may have used any of our builds. Put on one zero, their energies agreed within 0.13 meV per atom in nine of ten, but about one magnetic run in fifty ended in another state."}, "notes": ["A learned potential took the relaxation's first steps, and DFT finished it. No distortion of lower symmetry was looked for, except any that an order of spins or orbitals brings, so the crystal may be unstable against one.", "The hull is built from a list of measured and predicted phases of these elements, in the same method. Most of those were relaxed by a learned potential and then loosely by DFT, which in a few left the potential's cell as it was.", "In our tests the cohesive energies of 22 transition metals missed by 0.4 eV per atom on average, and a compound carries its elements' errors in proportion.", "The states at the Fermi level are averaged over about 0.1 eV.", "A label such as Na1 counts that element's sites, in the structure's order.", "The formation energy is relative to bcc Na, fcc Ag and Cl₂ molecules.", "Our list of phases has no other structure of this formula, so none was compared.", "Without a U, r²SCAN can turn an insulating oxide or halide with moments into a metal.", "r²SCAN can give a metal moments that are too large, or that the real one lacks, and can choose the wrong order."], "values": {"formation_energy_eV_per_atom": -1.385, "energy_above_hull_meV_per_atom": 26, "cohesive_energy_eV_per_atom": 2.94, "band_gap_eV": 0.0, "states_at_fermi_level_per_eV_per_atom": 0.39, "unenhanced_sommerfeld_coefficient_mJ_per_K2_per_mol_of_atoms": 0.91, "density_g_per_cm3": 3.5, "volume_Å3_per_atom": 22.11, "magnetic_order": "ferromagnetic", "kind_of_order_is_decided_in_this_method": true, "net_moment_μB_per_formula_unit": 0.32, "dimensions_of_bonding": 3, "is_polar": false, "nearest_neighbours_Å": {"Ag–Cl": 2.57, "Na–Cl": 2.68}, "neighbours": {"Na1 and Na3": "6 Cl at 2.68 to 2.85 Å [NaCl₆ octahedron]", "Na2": "6 Cl (2 at 2.72, 2 at 2.73 and 2 at 2.74 Å) [NaCl₆ octahedron]", "Ag1 and Ag2": "6 Cl at 2.57 to 2.89 Å [AgCl₆ octahedron, uneven bonds]", "Cl1": "3 Na (2 at 2.68 and 1 at 2.72 Å) and 3 Ag (1 at 2.71 and 2 at 2.85 Å)", "Cl2": "2 Ag at 2.68 Å and 3 Na (1 at 2.73 and 2 at 2.85 Å)", "Cl3": "3 Ag (2 at 2.72 and 1 at 2.89 Å) and 2 Na at 2.72 and 2.81 Å", "Cl4": "1 Ag at 2.57 Å and 4 Na (2 at 2.72, 1 at 2.74 and 1 at 2.78 Å)"}, "shortest_distances_of_other_pairs_Å": {"Na–Na": 3.81, "Na–Ag": 3.81, "Ag–Ag": 3.94}, "lowest_mixture_of_other_formulas": [{"formula": "NaCl", "space_group": "Fm-3m", "share_of_atoms": 0.533, "formation_energy_eV_per_atom": -2.098, "structure_is_from": "the Materials Project"}, {"formula": "Ag3Cl4", "space_group": "P-1", "share_of_atoms": 0.467, "formation_energy_eV_per_atom": -0.626, "structure_is_by_analogy": true}], "energy_above_that_mixture_meV_per_atom": 26}, "structure": {"cell": {"a": 10.71, "b": 10.864, "c": 7.781, "beta": 132.88}, "sites": [["Na", "2a", 0, 0, 0], ["Na", "2d", 0, 0.5, 0.5], ["Na", "4e", 0.25, 0.25, 0], ["Ag", "2b", 0, 0.5, 0], ["Ag", "4f", 0.25, 0.25, 0.5], ["Cl", "4g", 0, 0.2502, 0], ["Cl", "4h", 0, 0.2487, 0.5], ["Cl", "4i", 0.2428, 0, 0.4931], ["Cl", "4i", 0.2693, 0, 0.0192]], "relaxed_in": "r²SCAN", "before_relaxation": {"source": "a calculated one from the Alexandria database", "space_group": "C2/m", "cell": {"a": 10.823, "b": 11.015, "c": 7.879, "beta": 132.67}, "sites": [["Na", "2a", 0, 0, 0], ["Na", "2d", 0, 0.5, 0.5], ["Na", "4e", 0.25, 0.25, 0], ["Ag", "2b", 0, 0.5, 0], ["Ag", "4f", 0.25, 0.25, 0.5], ["Cl", "4g", 0, 0.2495, 0], ["Cl", "4h", 0, 0.2494, 0.5], ["Cl", "4i", 0.2425, 0, 0.492], ["Cl", "4i", 0.2724, 0, 0.0209]]}}, "notes_on_the_results": {"notes": ["Through its 6 Cl, Na1 shares edges with 6 Na and 4 Ag, and corners with 6 Ag. Through its 6 Cl, Na2 shares edges with 6 Na and 6 Ag. Through its 6 Cl, Na3 shares edges with 4 Na and 6 Ag, and corners with 6 Na (Na–Cl–Na 174 to 180°). Through its 6 Cl, Ag1 shares edges with 6 Na and 4 Ag, and corners with 6 Na. Through its 6 Cl, Ag2 shares edges with 8 Na and 2 Ag, and corners with 6 Ag (Ag–Cl–Ag 178 to 180°).", "The relaxed crystal is itself among the listed phases, one from Alexandria."]}, "run_times": {"relaxation_and_ground_state": ["The learned potential PET-MAD, first guess at the structure, which DFT may not use (15 atoms): 10 s on 4 vCPUs (AMD EPYC).", "r²SCAN single point, 2 runs (15 atoms): 12 s (3×3×3 k-mesh, spin-polarised) and 17 s (60 k-points, light settings) on 4 vCPUs.", "r²SCAN single point, 9 runs: from 6 s (15 atoms, 60 k-points, spin-polarised, light settings) to 32 s (15 atoms, 300 k-points, spin-polarised) on 16 vCPUs (Intel Xeon), summing to 2.6 min.", "r²SCAN relaxation (15 atoms, 5×5×5 k-mesh, spin-polarised, 7 steps): 40 s on 16 vCPUs (Intel Xeon).", "r²SCAN single point with band energies (15 atoms, 300 k-points, bands at 173 k-points, spin-polarised): 98 s on 16 vCPUs (Intel Xeon).", "Together these used 80 vCPU-minutes."]}}